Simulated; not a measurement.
{"material": "amorphous In₇₁Ga₂₉ oxide", "nominal_atomic_percent": {"Ga": 11.6, "In": 28.4, "O": 60.0}, "how_its_cells_were_made": "The learned potential PET-MAD-S 1.6 cooled 6 melts of about 100 atoms (starting temperature 3300 to 4000 K) at 73 to 220 K/ps, with its pressure corrected to DFT's, to 45% of their starting temperature, and then to 300 K in a few ps. VASP, in r²SCAN+rVV10 without spin, then relaxed each glass's atoms and volume at 0 K. Springs kept the hot anions from pairing. So fast a quench leaves more disorder than a real glass has, and the composition may really crystallise or unmix.", "cell": "Number 6 of 6. One cell's values scatter about the glass's.", "atoms_in_the_cell": {"Ga": 12, "In": 28, "O": 60}, "structure": {"method": "A learned potential's quench, last relaxed in r²SCAN+rVV10 by our DFT code.", "cubic_cell_side_angstrom": 10.99, "positions_angstrom": {"Ga": [[5.28, 2.68, 1.0], [6.08, 5.14, 9.64], [3.95, 7.74, 2.55], [6.0, 2.76, 6.9], [8.33, 4.56, 5.66], [4.14, 8.75, 5.6], [1.49, 8.25, 7.5], [1.4, 9.8, 2.51], [1.01, 10.75, 5.79], [3.44, 8.72, 10.65], [4.18, 0.97, 5.62], [9.72, 9.73, 0.16]], "In": [[8.16, 0.87, 6.54], [10.05, 10.0, 8.06], [3.39, 10.59, 8.48], [5.96, 5.27, 3.69], [10.55, 2.43, 5.4], [2.59, 1.22, 0.15], [3.04, 6.25, 9.06], [0.29, 4.67, 3.28], [2.51, 2.0, 3.35], [0.1, 5.13, 7.29], [0.82, 7.16, 1.07], [6.44, 9.03, 8.12], [3.33, 4.88, 0.96], [7.93, 4.22, 1.08], [5.58, 6.03, 6.84], [6.68, 1.87, 3.9], [8.43, 3.38, 8.85], [2.75, 4.94, 5.46], [4.85, 10.62, 2.35], [8.73, 7.34, 2.44], [0.65, 7.76, 4.6], [6.92, 0.68, 10.12], [9.02, 7.09, 9.85], [0.34, 4.18, 10.78], [2.71, 3.19, 8.09], [8.69, 10.41, 3.49], [10.29, 1.79, 1.69], [8.6, 7.66, 6.21]], "O": [[2.56, 10.28, 10.44], [10.44, 6.12, 10.92], [8.16, 9.82, 6.99], [10.4, 3.92, 8.95], [2.43, 8.11, 5.86], [5.57, 8.09, 6.53], [2.26, 0.98, 5.27], [9.41, 10.98, 1.62], [1.19, 3.45, 6.61], [1.14, 6.62, 8.24], [7.47, 5.78, 2.34], [3.54, 5.06, 7.39], [4.53, 8.97, 3.82], [0.31, 9.21, 1.16], [2.1, 8.04, 2.77], [3.18, 8.41, 8.72], [7.77, 2.55, 10.77], [7.27, 6.15, 5.32], [10.66, 8.37, 6.51], [6.79, 10.99, 2.92], [6.36, 3.32, 2.38], [7.84, 5.24, 10.17], [3.44, 2.76, 1.41], [0.71, 2.08, 0.22], [9.64, 4.09, 4.44], [1.35, 10.14, 7.56], [2.37, 4.01, 3.71], [6.63, 3.65, 5.19], [8.85, 2.96, 6.74], [5.47, 10.29, 9.32], [2.58, 0.17, 2.16], [6.43, 4.33, 7.93], [8.71, 8.5, 4.17], [2.37, 4.37, 9.91], [5.33, 0.92, 0.58], [4.13, 10.38, 6.54], [7.79, 7.5, 8.25], [5.17, 4.21, 10.93], [3.22, 1.56, 9.16], [10.43, 0.57, 6.51], [4.49, 6.03, 2.28], [10.66, 6.77, 2.93], [6.19, 1.12, 5.84], [8.54, 8.32, 0.64], [0.85, 5.79, 5.23], [5.17, 6.56, 9.03], [8.82, 10.79, 9.8], [10.43, 8.73, 9.61], [0.51, 9.9, 4.17], [0.38, 2.14, 3.44], [2.76, 7.02, 0.09], [4.51, 8.88, 1.16], [8.73, 1.25, 4.46], [9.21, 5.7, 6.89], [4.51, 1.32, 3.78], [4.18, 2.56, 6.63], [1.35, 5.09, 1.48], [9.89, 3.8, 1.54], [4.52, 5.93, 5.02], [7.06, 1.75, 8.24]]}}, "density": {"method": "The volume that VASP's r²SCAN+rVV10 gave after the learned potential's quench.", "known_error": "It was 4% from the measured density (root mean square) in 45 oxide glasses and dense films.", "g_per_cm3": 6.27}, "thermal_conductivity": {"method": "Calculated by the harmonic theory of Allen and Feldman, in r²SCAN+rVV10 without spin, by our plane-wave PAW DFT code. That relaxed the cell's atoms again at its volume, to 0.003 eV/Å, and found its force constants by perturbation theory, at 500 eV and Γ. They were interpolated to 4×4×4 wavevectors, with the long-ranged forces of the Born charges. A mode's diffusivity sums its couplings to the others by the heat flux, and we gave that sum's delta function a Gaussian's standard deviation of 0.99 meV, which is four spacings of the lower half of the modes. The modes have Bose–Einstein statistics, and the structure is frozen at every temperature. Anharmonicity, the long free paths of sound waves, any electrons' heat and a film's interfaces are left out.", "known_error": "It usually reads low, and it failed its check on films. For about 55 bulk oxide glasses at room temperature, it gave a median 0.8 of the measured value, and 0.65 to 1.1 for eight in ten. About a quarter of those were measured as diffusivities, which we multiplied by our own heat capacities. For 19 oxide and nitride films the median was 0.8 too, but that range was 0.5 to 1.6, and it predicted the changes between one laboratory's films no better than assuming none. In–Zn and In–Ga–Zn oxides read 0.45 to 0.75, and no oxide of Hf or Zr could be checked. Other temperatures are nearly unchecked, and the cold values can be much lower still, as Si₃N₄'s was at 100 K.", "cautions": ["Some of these results are doubtful; see the notes after them."], "at_300_k_w_per_m_k": 0.749, "along_x_y_and_z_at_300_k_w_per_m_k": [0.691, 0.776, 0.779], "by_temperature_w_per_m_k": {"100 K": 0.429, "150 K": 0.559, "200 K": 0.647, "250 K": 0.707, "300 K": 0.749, "400 K": 0.799, "500 K": 0.826, "600 K": 0.842}, "notes_on_the_results": {"cautions": ["In this cell, the Bragg reflections are near or over our limit for a glass, so there may be some crystalline order."]}}, "dielectric_response": {"method": "Perturbation theory in r²SCAN+rVV10 by our DFT code, on a shifted 2×2×2 mesh, with the ions' part from the harmonic modes at Γ. One soft mode can dominate that part in a cell.", "known_error": "These weren't themselves checked against measurements. In 356 oxide cells both constants were a median 2% above those of a method in VASP, whose static constant erred by about 25% against measured oxides. That one was 1.6 to 1.8 times too high for five of nine films with much La or Zr, and only 0.4 to 0.6 of the four highest measured constants, those of Nb₂O₅, SrTa₂O₆, LaLuO₃ and a bismuth borate.", "electronic_dielectric_constant": 4.16, "static_dielectric_constant": 13.7, "mean_born_charges_e": {"Ga": 2.92, "In": 3.23, "O": -2.09}}, "notes_on_the_results": {"remarks": ["1 of the 6 melts showed Bragg peaks at first, and ended amorphous only when cooled again, faster."]}, "run_times": ["r²SCAN+rVV10 relaxation, perturbation theory with a field and Allen–Feldman sums in our DFT code (100 atoms): 700 s on 16 vCPUs (AMD EPYC)."]}